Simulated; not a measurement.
{"formula": "Ba2Au2P", "space_group": "C2/m", "property": "electric field gradients and quadrupole couplings", "method": {"name": "r²SCAN+rVV10", "program": "dft", "known_error": "These runs use's own PAW data, which differ from the ground state's."}, "notes": ["The gradients are for atoms at rest. Vzz is the tensor's principal value of largest size. A coupling is the size of eQVzz/h, for the isotope's tabulated quadrupole moment Q (Stone, IAEA, INDC(NDS)-0833, 2021). A site's number counts its element's sites in the structure's order.", "Spin–orbit coupling is left out, which can move the gradients at and beside Au. In our tests it moved some heavy elements' by next to nothing, and Bi's in Bi₂Se₃ by over half."], "caution": "Some of these results are doubtful; see the notes after them.", "values": {"sites": {"Ba1": {"Vzz_1e21_V_per_m2": -7.72, "asymmetry": 0.29, "isotope": "137Ba", "quadrupole_coupling_size_MHz": 44.1, "highest_NQR_line_MHz": 22.3}, "Ba2": {"Vzz_1e21_V_per_m2": 8.36, "asymmetry": 0.54, "isotope": "137Ba", "quadrupole_coupling_size_MHz": 47.7, "highest_NQR_line_MHz": 25.0}, "Au1": {"Vzz_1e21_V_per_m2": 58.1, "asymmetry": 0.22, "Vzz_axis": "at 89° to its shortest bond (to P)", "isotope": "197Au", "quadrupole_coupling_size_MHz": 769, "highest_NQR_line_MHz": 387}, "Au2": {"Vzz_1e21_V_per_m2": -9.03, "asymmetry": 0.89, "Vzz_axis": "towards a neighbouring P", "isotope": "197Au", "quadrupole_coupling_size_MHz": 119, "highest_NQR_line_MHz": 67.1}, "P": {"Vzz_1e21_V_per_m2": -5.4, "asymmetry": 0.15}}}, "structure": {"cell": {"a": 11.936, "b": 4.374, "c": 12.591, "beta": 117.74}, "sites": [["Ba", "4i", 0.066, 0, 0.3645], ["Ba", "4i", 0.1983, 0, 0.1179], ["Au", "4i", 0.3727, 0, 0.41], ["Au", "4i", 0.4757, 0, 0.1073], ["P", "4i", 0.2338, 0, 0.6689]], "relaxed_in": "r²SCAN+rVV10", "starting_structure": "a calculated one from the Alexandria database"}, "ground_state": {"method": "r²SCAN+rVV10", "program": "dft", "energy_above_hull_meV_per_atom": 87, "magnetic_order": "none"}, "notes_on_the_results": {"notes": ["By Löwdin's projections in the DFT code, Au1's d orbitals hold 9.62 electrons, and dxy + dx²−y² − (dxz + dyz)/2 − dz² is −0.05, with z along the axis of Vzz; Au2's d orbitals hold 9.74 electrons, and dxy + dx²−y² − (dxz + dyz)/2 − dz² is +0.01, with z along the axis of Vzz. These counts move charge from anions to cations, so they compare only between sites with like neighbours, and to about 0.03 electron. A positive imbalance makes Vzz more positive, but uneven p orbitals, which aren't counted, often outweigh it.", "The gradient at Au1 and Au2 is less sure than the known error says. Those of linear gold(I) were 11 to 38% too small, and those of square-planar gold(III) up to 1.9 mm/s off, most of all where the measured one is near zero.", "At Ba1, Ba2 and P, a coarser mesh of k-points may change the gradient by up to a quarter, or by 0.04 × 10²¹ V/m² where it is small.", "Where the asymmetry is near 1, Vzz's sign and axis say little."]}, "run_times": {"this_property": ["r²SCAN+rVV10 single point with electric field gradients (10 atoms, 1,600 k-points): 2.4 min on 16 vCPUs (Intel Xeon).", "r²SCAN+rVV10 single point with electric field gradients on a coarser k-mesh as a check (10 atoms, 675 k-points): 2.4 min on 4 vCPUs (Intel Xeon).", "r²SCAN+rVV10 single point (10 atoms, 400 k-points): 22 s on 16 vCPUs (AMD EPYC).", "Together these used 54 vCPU-minutes."]}}